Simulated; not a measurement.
{"formula": "Ba2Ni3Ge2", "space_group": "Pmma", "property": "optical response and colour of a metal", "method": {"name": "r²SCAN", "program": "dft", "known_error": "In our tests on 21 metals, its reflectance near 633 nm missed the measured one by 4 percentage points in the median, but by 19 to 28 in copper, TiN and AuAl₂, and in an earlier test by 38 in VN."}, "notes": ["The spectrum is that of independent particles, without local fields or spin–orbit coupling. The free electrons' damping isn't calculated, but taken as 0.1 eV. The transitions between bands are smeared by 0.1 eV, and their lifetimes, which would smooth peaks and dips, are left out.", "A reflectance is a flat surface's at normal incidence, and the colour is that of its mirror reflection in daylight. They and ε are means over polarisations. The film is free-standing and has that mean ε, and the sunlight is AM1.5G. The sphere is far smaller than the wavelength, and a value for a range is a mean over photon energy.", "The lowest plasmon is taken as the first energy at which ε₁ rises through zero with an ε₂ under 2, or under 5 if that zero is sharp. The strongest peak of energy loss can lie far higher. Over 8 eV ε₁ often grazes zero, so the plasmon can be many eV wide, and another zero could have counted. Its energy hasn't been tested against measurement."], "structure": {"cell": {"a": 9.355, "b": 4.096, "c": 7.791}, "sites": [["Ba", "2a", 0, 0, 0], ["Ba", "2f", 0.25, 0.5, 0.308], ["Ni", "2e", 0.25, 0, 0.658], ["Ni", "4j", 0.0776, 0.5, 0.6305], ["Ge", "2c", 0, 0, 0.5], ["Ge", "2f", 0.25, 0.5, 0.8425]], "relaxed_in": "r²SCAN", "starting_structure": "a guess, made by putting other elements into another crystal's structure, and relaxing or resizing it with learned potentials"}, "values": {"unscreened_plasma_energy_of_free_electrons_eV": 2.42, "least_unscreened_plasma_energy_over_polarisations_eV": 1.29, "polarisation_of_plasmon_and_onset": "along b", "lowest_plasmon_eV": 11.0, "interband_onset_eV": null, "reflectance_percent": {"450 nm": 44, "550 nm": 48, "633 nm": 51, "650 nm": 52}, "permittivity_at_633_nm": {"ε1": -1.7, "ε2": 14}, "interband_ε2": {"0.5 eV": 46, "0.75 eV": 30, "1 eV": 28, "1.25 eV": 23, "1.5 eV": 22, "2 eV": 14, "3 eV": 7.8, "5 eV": 6.0}, "plasmonic_quality_−ε1/ε2_at_633_nm": 0.12, "colour_CIELAB": {"L*": 75, "a*": 0, "b*": 4, "C*": 4}, "sunlight_absorbed_by_an_opaque_piece_percent": 47, "daylight_through_a_10_nm_film_percent": 34, "width_of_hyperbolic_range_eV": 0.0, "absorption_of_a_small_sphere_in_water_um2_per_um3": {"400 to 700 nm": 24, "700 to 1350 nm": 6.1}, "mean_interband_ε2_from_800_to_2500_nm": 28}, "ground_state": {"method": "r²SCAN", "program": "dft", "energy_above_hull_meV_per_atom": 93, "magnetic_order": "none"}, "notes_on_the_results": {"notes": ["The free electrons' plasma energy is 2.42 eV (2.5 along a, 3.1 along b and 1.3 along c). The plasmon is given for light polarised along b, where the crystal conducts best. That polarisation's ε₁ first rises through zero at 3.73 eV, but with an ε₂ of 5.5 that is too damped to count as a plasmon. The lowest zero that is sharp, or has little loss, is the plasmon at 11.00 eV.", "For light polarised along b, the ε₂ of the transitions between bands is already over 1 at 0.3 eV, the lowest energy that is looked at, so no onset is given. A clear window, in which it stays under 1 just above the plasmon, is looked for only where the plasmon lies under 5 eV.", "At 633 nm, by axis, ε is −2.7 + 15i along a, −4.0 + 13i along b and 1.7 + 15i along c. Depending on the polarisation, it reflects 53% along a, 54% along b and 47% along c, a contrast of 7 points.", "The absorption of a small sphere of it in water has no strong, clear peak between 0.5 and 5 eV, but rises to 62 μm² per μm³ by 5 eV. The sphere's plasmon needs ε₁ near −3.5 and a small ε₂.", "From 0.3 eV, the lowest energy that is looked at, to 2.46 eV, ε₁ is negative for one polarisation and positive for another, and that is the widest of several such stretches. But to count as hyperbolic it has to be larger in size than ε₂ in both, and no such range is 0.05 eV wide. Within that stretch it comes nearest at 1.11 eV, where ε is 3.5 + 22i along a, −20 + 28i along b and 16 + 23i along c."]}, "run_times": {"this_property": ["r²SCAN single point with independent-particle optics (14 atoms, 216 k-points, 108-point k-mesh for the optics, 239 bands, k·p interpolation between the k-points): 6.2 min on 4 vCPUs (Intel Xeon)."]}}